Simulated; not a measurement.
{"formula": "C6H10Cl2N2", "space_group": "P-1", "property": "orbital make-up of the electronic states", "method": {"name": "r²SCAN+rVV10, with Löwdin's projections of the states", "program": "our DFT code", "known_error": "In our tests on 61 crystals, our DFT code and VASP agreed within 0.05 eV on a centre and 1 point on a share nine times in ten, but another choice of orbitals often changes a share by 10 to 60% of itself, and typically moves a centre by 0.1 eV, or by 0.3 for an early metal's d and 0.7 for a metal's p."}, "notes": ["Our DFT code projects the states on free atoms' orbitals, made orthogonal by Löwdin's method, and our own script averages over energy, so counts and shares are approximate.", "A shell's centre is the mean energy of the middle 80% of its filled states, over all its element's atoms, and its marks are the means around their 10% and 90% points. Its count includes its share of the bonds, so a formally empty shell has one too.", "Energies are from the valence-band top, and states are counted down to −12 eV. A shell may have gaps between its marks, so its centre is a mean and needn't be a level. Weight in a distant band can pull a mark far out, and the centre too.", "The shares of the highest filled and the lowest empty state are means over any states that are degenerate with them. Those within 0.3 eV can differ, since a flatter band nearby can outweigh that state.", "The rest of the states lies in shells that aren't named, such as most elements' outer s, or in no orbital, as between the atoms.", "The remaining notes are on the crystal's structure and ground state.", "In a crystal of molecules, the gap in r²SCAN+rVV10 was typically 35 to 45% narrower than by G₀W₀ in our tests."], "caution": "Some of these results are doubtful; see the notes after them.", "structure": {"cell": {"a": 7.02, "b": 7.266, "c": 8.76, "alpha": 79.04, "beta": 70.16, "gamma": 69.4}, "sites": [["C", "2i", 0.2007, 0.1285, 0.0816], ["C", "2i", 0.2323, 0.1002, 0.3672], ["C", "2i", 0.2363, 0.0141, 0.236], ["C", "2i", 0.2612, 0.9833, 0.5061], ["C", "2i", 0.2675, 0.8115, 0.2508], ["C", "2i", 0.2947, 0.7013, 0.3923], ["H", "2i", 0.0371, 0.1513, 0.0829], ["H", "2i", 0.1064, 0.4248, 0.1325], ["H", "2i", 0.2042, 0.2569, 0.3651], ["H", "2i", 0.2326, 0.3798, 0.9356], ["H", "2i", 0.2586, 0.0404, 0.6127], ["H", "2i", 0.2693, 0.7401, 0.1522], ["H", "2i", 0.3046, 0.0444, 0.9768], ["H", "2i", 0.3101, 0.709, 0.6226], ["H", "2i", 0.3156, 0.545, 0.4136], ["H", "2i", 0.3727, 0.3201, 0.0714], ["N", "2i", 0.2311, 0.3248, 0.0542], ["N", "2i", 0.2909, 0.7893, 0.5148], ["Cl", "2i", 0.1493, 0.3879, 0.7116], ["Cl", "2i", 0.3656, 0.7048, 0.8513]], "relaxed_in": "r²SCAN+rVV10", "starting_structure": "a measured one from the Crystallography Open Database"}, "values": {"filled_shells": {"C 2p": {"electrons_per_atom": 2.8, "centre_eV": -5.09, "lower_mark_eV": -9.4, "upper_mark_eV": -1.6}, "H 1s": {"electrons_per_atom": 0.6, "centre_eV": -6.09, "lower_mark_eV": -9.7, "upper_mark_eV": -3.3}, "N 2p": {"electrons_per_atom": 3.7, "centre_eV": -6.92, "lower_mark_eV": -10.1, "upper_mark_eV": -3.0}, "Cl 3p": {"electrons_per_atom": 5.7, "centre_eV": -0.47, "lower_mark_eV": -1.1, "upper_mark_eV": -0.1}}, "shares_within_0.3_eV_of_the_valence_band_top_percent": {"Cl 3p": 92, "C 2p": 4, "N 2p": 2, "H 1s": 1, "the rest": 1}, "shares_within_0.3_eV_of_the_conduction_band_bottom_percent": {"C 2p": 70, "N 2p": 21, "H 1s": 4, "Cl 3p": 1, "the rest": 4}, "shares_of_the_highest_filled_state_percent": {"Cl 3p": 93, "C 2p": 5, "N 2p": 1, "the rest": 1}, "shares_of_the_lowest_empty_state_percent": {"C 2p": 69, "N 2p": 22, "H 1s": 4, "Cl 3p": 1, "the rest": 4}}, "ground_state": {"method": "r²SCAN+rVV10", "program": "our DFT code", "energy_above_hull_meV_per_atom": 167, "magnetic_order": "none"}, "notes_on_the_results": {"notes": ["What a shell has below the lowest energy that is counted, as in the 2s bands of N, O and F, is left out, so its count can be short. That limit may run through a band here, so the marks and centres of N 2p may depend on it.", "The remaining notes are on the crystal's structure and ground state.", "Its volume ends 5% smaller than in the measured structure from which it began. The calculation leaves out thermal and zero-point expansion.", "Another structure of this formula, a measured one (COD 7101077) in space group P-1 too, made of separate Cl and C₆H₁₀N₂ groups whose atoms are bonded differently, lies 20 meV per atom below the crystal."]}, "run_times": {"this_property": ["Our DFT code, r²SCAN+rVV10 single point with density of states (40 atoms, 48 k-points, 504-point k-mesh for the density of states): 42 s on 16 vCPUs (AMD EPYC)."]}}